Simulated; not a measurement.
{"formula": "SrBiO3", "space_group": "C2/c", "property": "point defect", "of": {"defect": "interstitial H"}, "method": {"name": "HSE06 supercell at one k-point, with the atoms held where r²SCAN left them after a search in PBEsol, and corrected for its size", "program": "VASP 6.6.1, with our DFT code for the band gap and the permittivities, and pydefect 0.10.1 for the correction"}, "notes": ["Charges from +1 to −1 were calculated, in a supercell of 60 atoms whose images lie 10.3 Å apart. There, at one mean-value k-point, away from Γ, VASP relaxed twelve defect structures with PBEsol, and then, with r²SCAN, the best at each charge that the defect held. A relaxation stops, often at its first step in the second functional, once it is predicted to gain under 4 meV more in the first or 8 meV in the second, and that gain is counted. One that runs out of steps may have up to 50 meV left. The size correction (after Kumagai and Oba) uses a static permittivity of 23 to 31 by axis.", "Only its likeliest places were calculated, so a lower one may have been missed. Only the nearest neighbours are listed, so longer bonds may be left out."], "caution": "Some of these results are doubtful; see the notes after them.", "values": {"host_band_gap_eV": 1.38, "stable_charges": null, "transition_levels": [{"charges": "+1/-1", "above_valence_band_eV": null, "below_conduction_band_eV": null}]}, "structure": {"cell": {"a": 10.582, "b": 6.047, "c": 10.328, "beta": 109.21}, "sites": [["Sr", "8f", 0.1371, 0.2038, 0.6311], ["Bi", "4c", 0.25, 0.25, 0], ["Bi", "4e", 0, 0.276, 0.25], ["O", "8f", 0.0786, 0.2313, 0.0647], ["O", "8f", 0.1523, 0.4587, 0.8309], ["O", "8f", 0.1759, 0.027, 0.3736]], "relaxed_in": "r²SCAN", "starting_structure": "a calculated one from the Alexandria database"}, "ground_state": {"method": "r²SCAN", "program": "our DFT code", "energy_above_hull_meV_per_atom": 14, "magnetic_order": "none"}, "notes_on_the_results": {"notes": ["VASP then ran HSE06 on two of the defect's structures and on the perfect cell, with the atoms held. Those are the states that were stable in r²SCAN or might become so, and the hybrid hasn't tested any other charge. The valence-band top is the perfect cell's highest level, moved by r²SCAN's step from its k-point to the true top, and the gap of 1.4 eV is HSE06's by our DFT code. These values leave out spin–orbit coupling, which narrows the ground state's gap by 0.07 eV.", "As the Fermi level rises through the gap, the defect's charge seems to go from +1 to −1. (+1/−1) isn't settled: at a charge of 0, not every starting structure settled in the search for a distortion that traps its electron. Whatever that state's energy, the charges +1 and −1 cross 0.98 eV above the valence-band top and 0.41 eV below the conduction-band bottom, so the donor level is at least that deep. The charge of −1 may not be stable at all, since the state at a charge of 0 may lie lower.", "Counting from the valence-band top, the study from r²SCAN's energies, in the same gap, has (+1/−1) unsettled at 1.09 eV.", "At a charge of +1, it has 1 O at 1.02 Å. At a charge of −1, it has 1 O at 1.01 Å, and one O atom has moved 1.0 Å towards it.", "Not every starting structure settled in the search for a distortion that traps an electron at a charge of +1, so a lower state at a charge of 0 may have been missed.", "The remaining notes are on the crystal's structure and ground state.", "The crystal lies 14 meV per atom above another structure of this formula, a measured one (COD 1008815) in space group P2_1/c.", "At its size, the gap in r²SCAN is typically 20 to 40% too narrow, by our tests, and can be under half the real one."], "on_the_method": {"known_error": "This sort of defect wasn't checked systematically, but donors' levels deeper than 0.1 eV were 0.3 eV from measured ones on average, and anion vacancies' 0.5 eV."}}, "run_times": {"this_property": ["Our DFT code, r²SCAN single point (20 atoms, 32 k-points): 10 s on 4 vCPUs (AMD EPYC).", "Our DFT code, HSE06 single point with band energies (20 atoms, 64 k-points, bands at 2 k-points): 3.6 min on 16 vCPUs (Intel Xeon).", "Our DFT code, r²SCAN single point with band energies (20 atoms, 64 k-points, bands at 4 k-points): 13 s on 4 vCPUs (AMD EPYC).", "Our DFT code, r²SCAN DFPT Γ-point phonons, permittivity and Born charges with their ground state (20 atoms, 72 k-points, further k-points of its own for the field's response): 2.0 min on 16 vCPUs (AMD EPYC).", "pydefect, finite-size charge corrections, 14 runs: 2 to 3 s each on 4 vCPUs, summing to 30 s.", "Its runs, timed or not, include those on the perfect crystal, and the semilocal search for the defect's structures."]}}